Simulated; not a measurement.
{"formula": "ZnMnCr2O6", "space_group": "R3", "property": "band gap", "method": {"name": "HSE06, without phonons or spin–orbit coupling", "program": "dft", "known_error": "In our tests on 44 magnetic insulators of 3d metals, HSE06 missed the measured gap, mostly an edge of absorption, by 0.7 eV on average, and was usually too wide."}, "notes": ["The least direct gap is taken within one spin.", "Excitations within a partly filled d shell can absorb light far below this gap.", "Coordinates of k are in the reciprocal axes of the conventional cell.", "The remaining notes are on the crystal's structure and ground state.", "r²SCAN+U can choose the wrong magnetic order, or give one to a crystal that really has none."], "values": {"band_gap_eV": 2.79, "gap_type": "indirect", "valence_top_at": "zone-boundary point k = (0.5, 0, 0.5)", "conduction_bottom_at": "zone-boundary point k = (0, 0.5, 1)", "least_direct_gap_eV": 2.91, "least_direct_gap_at": "zone-boundary point k = (0, 0.5, 1)", "sizes_of_the_largest_moments_within_atomic_spheres_μB": {"Mn": 2.75, "Cr": 2.47}}, "structure": {"cell": {"a": 4.999, "c": 13.525}, "sites": [["Zn", "3a", 0, 0, 0], ["Mn", "3a", 0, 0, 0.4803], ["Cr", "3a", 0, 0, 0.2822], ["Cr", "3a", 0, 0, 0.7903], ["O", "9b", 0.0161, 0.2998, 0.3861], ["O", "9b", 0.0205, 0.674, 0.5468]], "relaxed_in": "r²SCAN+U (U = 1.7 eV on Mn and 1 eV on Cr)", "starting_structure": "a calculated one from the Alexandria database"}, "ground_state": {"method": "r²SCAN+U", "program": "dft", "energy_above_hull_meV_per_atom": 48, "band_gap_eV": 1.55, "magnetic_order": "ferromagnetic"}, "notes_on_the_results": {"notes": ["Both edges belong to the majority spin."]}, "run_times": {"this_property": ["HSE06 single point with band energies (10 atoms, 81 k-points, bands at 4 k-points, spin-polarised): 37 s on 16 vCPUs (AMD EPYC)."]}}